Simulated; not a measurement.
{"formula": "Bi4O4Se3", "space_group": "Amm2", "property": "point defect", "of": {"defect": "O vacancy", "site": ["O", "2a", 0, 0, 0.5824]}, "method": {"name": "r²SCAN supercell at one k-point, searched from several starting structures in PBEsol, corrected for its size, and set against HSE06's band edges", "program": "VASP 6.6.1, with our DFT code for the band edges and the permittivity, and pydefect 0.10.1 for the correction", "known_error": "Seven anion vacancies' levels were 0.6 eV from measured ones on average; formation energies were 0.5 eV off for Schottky and Frenkel pairs, nearly all in halides, and a like calculation of neutral oxygen vacancies was 0.8 eV off."}, "notes": ["O₂ is taken as no richer than at 1000 K and 1 bar, and all else is at 0 K.", "Only the nearest neighbours are listed, so longer bonds may be left out.", "The remaining notes are on the crystal's structure and ground state.", "The ground state's two gaps alone don't show whether spin–orbit coupling has inverted the bands.", "Without spin–orbit coupling, the gap in r²SCAN of a compound of Pb, Bi or Po can be far wider than the real one, as it is in PbTe and Bi₂Te₃.", "With spin–orbit coupling a gap in r²SCAN is usually too narrow, unless the bands are inverted, so it needn't be nearer the real one than the gap without."], "caution": "Some of these results are doubtful; see the notes after them.", "structure": {"cell": {"a": 8.379, "b": 3.923, "c": 13.282}, "sites": [["Bi", "2a", 0, 0, 0], ["Bi", "2b", 0.5, 0, 0.0165], ["Bi", "4c", 0.2324, 0, 0.6879], ["O", "2a", 0, 0, 0.5824], ["O", "2b", 0.5, 0, 0.612], ["O", "4c", 0.2402, 0, 0.0848], ["Se", "2a", 0, 0, 0.2969], ["Se", "4c", 0.3542, 0, 0.3516]], "relaxed_in": "r²SCAN", "starting_structure": "a calculated one, made by putting other elements into a structure from the Materials Project or the Crystallography Open Database and relaxing it with the learned potential PET-OMat"}, "values": {"host_band_gap_eV": 1.23, "stable_charges": [2, 0, -2], "further_charges_may_be_stable": true, "transition_levels": [{"charges": "+2/0", "above_valence_band_eV": 0.49, "below_conduction_band_eV": 0.74}, {"charges": "0/-2", "above_valence_band_eV": 0.78, "below_conduction_band_eV": 0.45}], "formation_energy_with_fermi_level_at_valence_band_top_eV": {"+2": 0.86, "0": 1.84, "-2": 3.4}, "formation_energy_with_fermi_level_in_mid_gap_eV": 1.84, "growth_for_these_energies": {"favours_the_defect": "most", "chemical_potentials_from_elements_at_0_K_eV": {"O": -1.54}, "in_equilibrium_with": ["the phases into which the crystal would decompose, in its place", "elemental Se", "solid Bi₂O₂Se from the Materials Project", "solid Bi₂Se₃ from the Materials Project"]}, "opposite_growth": {"chemical_potentials_from_elements_at_0_K_eV": {"O": -1.46}, "in_equilibrium_with": ["the phases into which the crystal would decompose, in its place", "solid Bi₂O₂Se from the Materials Project", "solid Bi₂O₂(SeO₃) from the Materials Project"], "adds_to_formation_energy_eV": 0.09}}, "ground_state": {"method": "r²SCAN", "program": "our DFT code", "energy_above_hull_meV_per_atom": 49, "magnetic_order": "none"}, "notes_on_the_results": {"notes": ["By its imaginary polar vibration the perfect crystal would distort at 0 K, and these numbers are for the undistorted form.", "Charges from +2 to −2 were calculated, in a supercell of 55 atoms whose images lie 10.9 Å apart. There, at one mean-value k-point, away from Γ, VASP relaxed 18 defect structures with PBEsol, and then, with r²SCAN, the best at each charge that the defect held. A relaxation stops, often at its first step in the second functional, once it is predicted to gain under 4 meV more in the first or 8 meV in the second, and that gain is counted. One that runs out of steps may have up to 50 meV left. The size correction (after Kumagai and Oba) uses a static permittivity taken as 41 to over 200 by axis. In our DFT code's perturbation theory with r²SCAN a polar vibration is imaginary, at 24i cm⁻¹, so the crystal has no static permittivity of its own, and that vibration is taken as real and very soft. Of three sites it is on the one that is lowest at a charge of 0, by 0.07 and 0.12 eV in PBEsol. Its other charges were started only there, and on another site its levels may differ.", "Aligned by the mean electrostatic potential, HSE06's valence-band top lies 0.26 eV below r²SCAN's, and its conduction-band bottom 0.09 eV above r²SCAN's, whose gap is 0.89 eV with the supercell's settings. These values leave out spin–orbit coupling, which narrows the ground state's gap by 0.53 eV. Unless it is said below, a deep level stays put while those edges move, so its depth changes by that edge's shift.", "The level (+2/0) is where those two charges cross, but the charge +1 may be stable between them, since its electron might trap itself in so polar a crystal, and no distortion that would trap it was calculated. The charge of 0 may not be stable at all, since the state at a charge of +1 may lie lower. The level (0/−2) is where those two charges cross, but the charge −1 may be stable between them, since its hole might trap itself in so polar a crystal, and no distortion that would trap it was calculated. The charge of 0 may not be stable at all, since the state at a charge of −1 may lie lower.", "At a charge of 0, its 4 nearest Bi (at first 2.25 to 2.40 Å away) move about 0.05 Å inwards. At a charge of +2, its 4 nearest Bi (at first 2.25 to 2.40 Å away) move about 0.2 Å outwards. At a charge of −2, one Se atom nearby moves 1.0 Å towards the site, and then has 4 Bi at 2.85 to 3.03 Å, 2 Se at 3.03 to 3.07 Å and 3 O at 3.14 to 3.38 Å.", "These energies put the crystal 49 meV per atom above its competing phases of other formulas, so it is taken as level with them, which narrows the chemical potentials' range or fixes them.", "These further numbers aren't settled. States at a charge of +1 and −1 aren't counted, since a carrier might trap itself more deeply. If they are counted, then by r²SCAN's own states, at +2, +1, 0, −1 and −2, the metastable (−1/−2) lies 0.40 eV above the valence-band top, and the metastable (+2/+1) lies 0.60 eV below the conduction-band bottom."]}, "run_times": {"this_property": ["Our DFT code, r²SCAN single point, 2 runs (11 atoms): 12 s (48 k-points) and 26 s (240 k-points) on 4 vCPUs (AMD EPYC).", "Our DFT code, HSE06 single point with band energies (11 atoms, 80 k-points, bands at 5 k-points): 2.4 min on 16 vCPUs (AMD EPYC).", "Our DFT code, r²SCAN single point with band energies (11 atoms, 96 k-points, bands at 4 k-points): 18 s on 4 vCPUs (AMD EPYC).", "Our DFT code, r²SCAN DFPT Γ-point phonons, permittivity and Born charges with their ground state (11 atoms, 120 k-points, further k-points of its own for the field's response): 79 s on 16 vCPUs (AMD EPYC).", "Our DFT code, r²SCAN DFPT Γ-point phonons with their ground state (11 atoms, 432 k-points): 2.1 min on 16 vCPUs (AMD EPYC).", "pydefect, finite-size charge corrections, 16 runs: 2 to 4 s each on 4 vCPUs, summing to 37 s.", "Its runs, timed or not, include those on the perfect crystal, and any on an element, but not those behind its hull of competing phases."]}}